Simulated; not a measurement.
{"formula": "Ta3Cr", "space_group": "P4/mmm", "property": "Bader charges", "method": {"name": "r²SCAN, with Bader's analysis of the density", "program": "our DFT code", "known_error": "In our tests on over 100 crystals, our DFT code's and VASP's mean charges of an element differed by 0.01 e in the median, and by about 0.3 e at most, in perchlorates, where our DFT code's match a calculation with all the electrons."}, "notes": ["Sites are numbered by element in the order of the structure's list, and are given only where an element's atoms differ by 0.05 e or more.", "A Bader charge is not an oxidation state: in a salt it's usually smaller, and in an alloy it also counts how the atoms share the space.", "Our own script averages the atoms' charges, and gives any maximum of the density on a bond between two like atoms of a non-metal or metalloid to those atoms.", "Electrons between the atoms, as in an electride, count as an atom's unless the density has a maximum there.", "The values leave out spin–orbit coupling.", "The remaining notes are on the crystal's structure and ground state.", "r²SCAN puts the magnetic metals Cr, Fe and Co too low in energy beside many of their compounds, so one that has been made can seem unstable, most of all where that element is among its competing phases.", "r²SCAN can give a metal moments that are too large, or that the real one lacks, and can choose the wrong order."], "caution": "The crystal's structure or ground state is in some doubt; see the notes after the results.", "values": {"mean_charges_e": {"Ta": 0.09, "Cr": -0.26}, "charges_of_unlike_sites_e": {"Ta1": -0.04, "Ta2": 0.15}, "mean_basin_volumes_Å3": {"Ta": 17.4, "Cr": 13.6}}, "structure": {"cell": {"a": 3.168, "c": 6.561}, "sites": [["Ta", "1a", 0, 0, 0], ["Ta", "2h", 0.5, 0.5, 0.2705], ["Cr", "1b", 0, 0, 0.5]], "relaxed_in": "r²SCAN", "starting_structure": "a calculated one from the Alexandria database"}, "ground_state": {"method": "r²SCAN", "program": "our DFT code", "energy_above_hull_meV_per_atom": 81, "magnetic_order": "antiferromagnetic", "kind_of_order_is_decided_in_this_method": false}, "notes_on_the_results": {"notes": ["The remaining notes are on the crystal's structure and ground state.", "The magnetic order is undecided, since the lowest states are too close to rank with confidence."]}, "run_times": {"this_property": ["Our DFT code, r²SCAN single point with Bader charges (8 atoms, 676 k-points, spin-polarised): 2.1 min on 4 vCPUs (AMD EPYC)."]}}